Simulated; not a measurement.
{"title": "Next cycle's ligand exchange, on α-cristobalite SiO₂(101) with 4.9 single silanols per nm²: first SnCl₄ binds at O–H and loses Cl as HCl; then H₂O replaces the grafted group's Cl with OH, releasing HCl (three times); and in this step Ti(OMe)₄ monomer binds at the grafted group's O–H and loses OMe as MeOH", "sort": "next cycle's ligand exchange", "process": "Steps of this sort occur in a precursor's half-cycle of atomic layer deposition. These molecules and this surface are one of many combinations that were calculated for comparison, and need not be a working process.", "equation": "Sn–O–H* + Ti(OMe)₄ → Sn–O–Ti(OMe)₃* + MeOH", "notation": "A star marks what is bound to the surface. The atoms before a grafted atom count the surface's hydrogens that its ligands have taken, and it may be bonded to more. OMe is methoxo. Ti(OMe)₄ arrives as a monomer. Such compounds can form dimers or chains, and the energies leave out what it takes to part those.", "surface": "α-cristobalite SiO₂(101) with 4.9 single silanols per nm², carrying the product of O–H* + SnCl₄ → O–SnCl₃* + HCl, and then of O–SnCl₃* + H₂O → O–SnCl₂(OH)* + HCl, and then of O–SnCl₂(OH)* + H₂O → O–SnCl(OH)₂* + HCl, and then of O–SnCl(OH)₂* + H₂O → O–Sn(OH)₃* + HCl. Its Sn atom is bonded to one O and one OH of the face's own", "molecules": ["SnCl₄, tin tetrachloride", "H₂O, water", "Ti(OMe)₄, tetramethoxotitanium", "MeOH, methanol"], "series": [{"series": "on α-cristobalite SiO₂(101) with 4.9 single silanols per nm²: first SnCl₄ binds at O–H and loses Cl as HCl; then H₂O replaces the grafted group's Cl with OH, releasing HCl (three times); and in this step TiL₄ binds at the grafted group's O–H and loses L as HL", "what_changes": "the ligand L", "here": "OMe (monomer)"}, {"series": "on α-cristobalite SiO₂(101) with 4.9 single silanols per nm², at a grafted M–OH: Ti(OMe)₄ monomer binds at O–H and loses OMe as MeOH", "what_changes": "the hydroxide or amide that is grafted beneath", "here": "Sn(OH)₃"}], "method": {"slab": "The slab was cut from the bulk crystal, with two sheets of tetrahedra. Its lowest layers are held at the bulk's places, and their cut bonds are capped with H. Its top was annealed with the learned potential PET-MAD-S 1.6, and r²SCAN+rVV10 then chose among several forms. The cell has r²SCAN+rVV10's own lattice constants. For this record DFT relaxed all but the 40 held atoms of the slab's 118 (SnSi₃₂H₁₈O₆₇), in a periodic cell of 12.86 by 12.86 Å at 99° (1.63 nm²) that is 27.5 Å high. Any DFT that went into making the slab beforehand, as for its lattice constants, was done in our DFT code, another plane-wave PAW code.", "dft": "Plane-wave PAW DFT in VASP 6.6.1, with a cutoff of 500 eV, the Γ point alone, Gaussian smearing of 0.01 eV and a dipole correction. Each gas is one molecule in a box, at the same cutoff. The PAW datasets are VASP's C_GW_new, H_GW, O_GW_new, Si, Sn_d and Ti_sv_GW, whose projectors are applied in real space on slabs. Structures were converged on r²SCAN+rVV10's own forces, to 0.03 eV/Å unless a doubt says otherwise, by our optimiser, in which a learned potential only chooses the next point. Each energy is then a single point from a fresh start, with its total moment held at a whole number. Where a closed shell on a slab had orbitals that polarise easily, or a narrow gap, a start with opposed moments was tried too, and a triplet if that won, if the gap was narrow or, in r²SCAN+rVV10, if one atom had filled and empty levels close together. A molecule with a small gap was tried at other total moments. Other methods began from r²SCAN+rVV10's moments, and on a slab kept an open shell's total. The lowest state is given, and that search can miss a lower one. The values in HSE06-D3(BJ), rev-vdW-DF2 and RPBE are such single points on r²SCAN+rVV10's structures, and not those methods' own minima or saddles. RPBE has no dispersion term, so can put a state that dispersion binds, as it does a large adsorbed molecule, far too high. Short launches in RPBE start each run, seed its spins, and print the charges of r²SCAN+rVV10's orbitals, which they then hold still. Their energies and forces, of which VASP can warn, aren't used.", "search": "Paths were searched with the potential PET-MAD (PET-MAD-S 1.6, learned from r²SCAN without spin), with D3(BJ) added. From 8 choices of reacting atoms it relaxed 224 poses with the bonds half made, tried to climb from 32 of them to saddles, and drove the bonds from 20 other starts, and found 36 paths, repeats included. The choices were of these sorts: at an OH bonded to one Sn, with that group's own hydrogen; at an OH bonded to one Sn, with the proton of a neighbour, an OH bonded to one Sn. A second learned potential made 192 further searches for saddles and relaxed 200 poses of the adsorbed gas. 10 of the lowest paths were then tried in DFT. The record gives one that runs downhill from the gas if there is one, and otherwise the lowest, preferring those without side reactions. Each saddle has a negative curvature in DFT, and was followed down on both sides. A lower path, or another reaction altogether, may exist. Any barrier between the gas and the path's start wasn't searched for in DFT.", "clusters": "A value “on a cluster” is the slab's in HSE06-D3(BJ), plus the named method's less HSE06-D3(BJ)'s on C4H20O9SiSnTi, which is cut from each structure around the reacting atoms, with H on its 4 cut bonds. A gas is its own cluster. Those runs are PySCF's, all-electron and scalar-relativistic (X2C), with density fitting and no counterpoise correction. The functionals are in x2c-TZVPPall with added diffuse functions, and the VV10 and rVV10 terms are evaluated on densities that were converged without them. Whatever the cluster leaves out, such as most of a molecule's binding by dispersion, stays the hybrid's. As a test of the cut, the change from r²SCAN+rVV10 to HSE06-D3(BJ) in the barrier differs by 0.04 eV between cluster and slab, or 6% of that value. In six other cases, ωB97M-V's values on a cluster lay a mean 0.07 eV (6%) from its values on the whole slab in our DFT code, mostly binding more, and 0.19 eV (25%) for one adsorption.", "zero_point_terms": "They are harmonic, from the vibrations of 12 atoms at and around the reacting bonds, with all the others held. Each is for r²SCAN+rVV10's own states, and needn't suit a method whose value is between others. None is given for a value whose free molecule isn't wholly among those atoms. DFT's are from central differences of 0.03 Å, which soften the turning of an X–H, so that a free H₂'s or HF's reads up to about 200i cm⁻¹. "}, "known_errors": ["This sort of step missed our check against measurements. Against 4 measured apparent activation energies, of silanes with silica's OH and of water with Al–CH₃, with zero-point terms added, r²SCAN+rVV10 was off by 0.27 eV on average (31% of their mean size), and too low in 2. On the same structures the error was 0.26 eV (30%) in HSE06-D3(BJ), 0.28 eV (33%) in rev-vdW-DF2, 0.48 eV (56%) in RPBE. Of 5 differences over 0.3 eV between those cases, r²SCAN+rVV10 had the right sign in 3, and was off by 0.45 eV (55%) on average. One reference was measured in supercritical CO₂, and one is our slope through two measured rates. No barrier of a metal precursor, or on a nitride, was checked. As a rough test of energies, one molecule's ligand exchanges in r²SCAN+rVV10 released this share of a whole cycle's measured heat, which includes the film's condensation: 72% for Al₂O₃. These checks, and any counts of repeated searches, are from calculations in our DFT code, another code. On our DFT code's structures for 81 cases, VASP's barriers and energies differed from that code's by a mean 0.016 eV in r²SCAN+rVV10 (1.4% of their mean size), by 0.009 eV or less in HSE06-D3(BJ) and RPBE (under 1%), and by 0.031 eV in rev-vdW-DF2 (3%). In the 38 quickest of 64 cases that were repeated whole, r²SCAN+rVV10's values differed by a median 0.013 eV (1%). But three of those searches ended with another path or site, and had values up to fourfold, or 1.5 eV, apart.", "In 97 random steps of this kind, searched with one potential, a second search with twice the tries found a path more than 0.1 eV lower, or one with no barrier, in 16, where barriers averaged 0.9 eV. Three slower ones hadn't ended, and neither search can find a mechanism that wasn't among its routes.", "In our DFT code, a finer k-mesh moved barriers and reaction energies by under 0.01 eV on average (under 1%), and by 0.17 eV at most.", "Energies are electronic ones, extrapolated to no smearing, with no zero-point, thermal or entropy terms and no spin–orbit coupling. They hold for this slab and coverage, and the slab's size wasn't varied for this case."], "doubts": ["Some of these results are doubtful; see the notes after them."], "reacting_bonds": {"site_and_mechanism": "at an OH bonded to one Sn, with that group's own hydrogen", "bonds_to_form": ["H113–O126", "Ti119–O111"], "bonds_to_break": ["O111–H113"], "bonds_free_to_break_or_stay": ["Ti119–O126"]}, "outcome": "One saddle was found on the path. The path's largest rise is from the adsorbed complex to the products apart.", "values": [{"quantity": "barrier", "definition": "The energy of the saddle less that of the adsorbed complex. The path itself starts 0.25 eV above the latter, and no barrier between those two was calculated.", "eV": {"r²SCAN+rVV10": 0.76, "HSE06-D3(BJ)": 0.84, "rev-vdW-DF2": 0.74, "RPBE": 0.78, "ωB97M-V on a cluster": 0.86}, "agreement": "The slab's 3 methods with dispersion span 0.10 eV, or 13% of r²SCAN+rVV10's value.", "zero_point_term_to_add_eV": {"r²SCAN+rVV10": -0.09}}, {"quantity": "saddle's energy from the gas", "definition": "The energy of the saddle less that of the reactants apart. It's negative where the saddle lies below the gas's level.", "eV": {"r²SCAN+rVV10": -1.33, "HSE06-D3(BJ)": -1.05, "rev-vdW-DF2": -1.07, "RPBE": 0.4, "ωB97M-V on a cluster": -1.16}, "agreement": "The slab's 3 methods with dispersion agree on the sign, and span 0.28 eV, or 21% of r²SCAN+rVV10's value. RPBE, without dispersion, has the opposite sign to r²SCAN+rVV10."}, {"quantity": "reverse barrier", "definition": "The energy of the saddle less that of the path's end.", "eV": {"r²SCAN+rVV10": 0.26, "HSE06-D3(BJ)": 0.3, "rev-vdW-DF2": 0.24, "RPBE": 0.2, "ωB97M-V on a cluster": 0.38}, "agreement": "The slab's 3 methods with dispersion span 0.06 eV, or 23% of r²SCAN+rVV10's value.", "zero_point_term_to_add_eV": {"r²SCAN+rVV10": -0.13}}, {"quantity": "largest rise", "definition": "Each method's own largest rise from one state to a later one, between the reactants and the products, among the states that it calculated. In r²SCAN+rVV10 it's from the adsorbed complex to the products apart.", "eV": {"r²SCAN+rVV10": 1.63, "HSE06-D3(BJ)": 1.5, "rev-vdW-DF2": 1.49, "RPBE": 0.78, "ωB97M-V on a cluster": 1.53}, "agreement": "The slab's 3 methods with dispersion span 0.14 eV, or 9% of r²SCAN+rVV10's value.", "zero_point_term_to_add_eV": {"r²SCAN+rVV10": -0.05}}, {"quantity": "adsorption energy", "definition": "The energy of the adsorbed complex less that of the reactants apart. It's negative where the gas binds, before it reacts. Only places near the reacting sites were searched.", "eV": {"r²SCAN+rVV10": -2.1, "HSE06-D3(BJ)": -1.9, "rev-vdW-DF2": -1.81, "RPBE": -0.38, "ωB97M-V on a cluster": -2.02}, "agreement": "The slab's 3 methods with dispersion agree on the sign, and span 0.29 eV, or 14% of r²SCAN+rVV10's value. RPBE, without dispersion, has the same sign as r²SCAN+rVV10."}, {"quantity": "reaction energy", "definition": "The energy of the products apart less that of the reactants apart. It's negative where the step releases energy. The surface after was relaxed from this path's end, and may not be in its lowest form.", "eV": {"r²SCAN+rVV10": -0.47, "HSE06-D3(BJ)": -0.4, "rev-vdW-DF2": -0.32, "RPBE": 0.32, "ωB97M-V on a cluster": -0.49}, "agreement": "The slab's 3 methods with dispersion agree on the sign, and span 0.15 eV, or 32% of r²SCAN+rVV10's value. RPBE, without dispersion, has the opposite sign to r²SCAN+rVV10."}, {"quantity": "reaction energy to the lowest product found", "definition": "The same equation's energy, to the lowest product of a separate search over sites and conformers, which a learned potential proposed and DFT relaxed. No path to that product was calculated. This case's series take this value. Its route or site, before it relaxed: at an OH on Sn, with the proton of a neighbour, an OH bonded to one Si and one Sn, with the protons on and beside the graft free to move. In it O103 is bonded to Si81 and Sn110; O104 is bonded to H115 and Si82; O111 is bonded to H113, Ti119 and Sn110; H113 is bonded to O111; O114 is bonded to H116 and Sn110; H115 is bonded to O104; H116 is bonded to O114; O117 is bonded to H118, Sn110 and Ti119; H118 is bonded to O117; Ti119 is bonded to O126, O136, O131, O111 and O117.", "eV": {"r²SCAN+rVV10": -1.53, "HSE06-D3(BJ)": -1.5, "rev-vdW-DF2": -1.31, "RPBE": -0.2}, "agreement": "The slab's 3 methods with dispersion agree on the sign, and span 0.22 eV, or 14% of r²SCAN+rVV10's value. RPBE, without dispersion, has the same sign as r²SCAN+rVV10."}, {"quantity": "reaction energy before anything leaves", "definition": "The energy of the path's end less that of the reactants apart.", "eV": {"r²SCAN+rVV10": -1.59, "HSE06-D3(BJ)": -1.36, "rev-vdW-DF2": -1.31, "RPBE": 0.19, "ωB97M-V on a cluster": -1.54}, "agreement": "The slab's 3 methods with dispersion agree on the sign, and span 0.28 eV, or 18% of r²SCAN+rVV10's value. RPBE, without dispersion, has the opposite sign to r²SCAN+rVV10."}, {"quantity": "desorption energy of what leaves", "definition": "The energy of the products apart less that of the path's end. It includes the surface's relaxation afterwards, and no barrier to it was searched for.", "eV": {"r²SCAN+rVV10": 1.12, "HSE06-D3(BJ)": 0.96, "rev-vdW-DF2": 0.99, "RPBE": 0.13, "ωB97M-V on a cluster": 1.05}, "agreement": "The slab's 3 methods with dispersion agree on the sign, and span 0.16 eV, or 14% of r²SCAN+rVV10's value. RPBE, without dispersion, has the same sign as r²SCAN+rVV10.", "zero_point_term_to_add_eV": {"r²SCAN+rVV10": -0.09}}], "rate_constants": {"about": "log₁₀ of rates in s⁻¹ over one saddle at one site, by harmonic transition-state theory. Each takes its method's energies, and r²SCAN+rVV10's quantum vibrations of the atoms that the zero-point terms cover, with those under 50 cm⁻¹ raised to that. The spread is that of the methods with dispersion. It isn't the whole error, since tunnelling, other paths, anharmonic motion and the other atoms' entropy are left out. None is given where a barrier is too low for the theory, or from a molecule that the method binds by under 3kT. They haven't been checked against measurements, and aren't rates of growth or etching.", "tables": [{"of": "From the adsorbed complex over the saddle. The molecule can desorb instead, so this doesn't rank gases by how readily they react. The products lie above this saddle, so the whole step can be far slower.", "rates": [{"celsius": 100, "log10_per_second": {"r²SCAN+rVV10": 3.2, "HSE06-D3(BJ)": 2.2, "rev-vdW-DF2": 3.5, "RPBE": 3.0, "ωB97M-V on a cluster": 2.0}, "spread_in_decades": 1.5}, {"celsius": 200, "log10_per_second": {"r²SCAN+rVV10": 5.2, "HSE06-D3(BJ)": 4.3, "rev-vdW-DF2": 5.4, "RPBE": 5.0, "ωB97M-V on a cluster": 4.2}, "spread_in_decades": 1.2}, {"celsius": 300, "log10_per_second": {"r²SCAN+rVV10": 6.4, "HSE06-D3(BJ)": 5.7, "rev-vdW-DF2": 6.6, "RPBE": 6.3, "ωB97M-V on a cluster": 5.6}, "spread_in_decades": 1.0}, {"celsius": 400, "log10_per_second": {"r²SCAN+rVV10": 7.3, "HSE06-D3(BJ)": 6.7, "rev-vdW-DF2": 7.5, "RPBE": 7.2, "ωB97M-V on a cluster": 6.6}, "spread_in_decades": 0.9}]}, {"of": "Backwards from the path's end over the saddle. The molecule can desorb instead, so this doesn't rank gases by how readily they react.", "rates": [{"celsius": 100, "log10_per_second": {"r²SCAN+rVV10": 10.6, "HSE06-D3(BJ)": 10.1, "rev-vdW-DF2": 10.8, "RPBE": null, "ωB97M-V on a cluster": 9.0}, "spread_in_decades": 1.8}, {"celsius": 200, "log10_per_second": {"r²SCAN+rVV10": 11.0, "HSE06-D3(BJ)": 10.6, "rev-vdW-DF2": 11.2, "RPBE": null, "ωB97M-V on a cluster": 9.7}, "spread_in_decades": 1.5}, {"celsius": 300, "log10_per_second": {"r²SCAN+rVV10": 11.3, "HSE06-D3(BJ)": 10.9, "rev-vdW-DF2": 11.4, "RPBE": null, "ωB97M-V on a cluster": 10.2}, "spread_in_decades": 1.2}, {"celsius": 400, "log10_per_second": {"r²SCAN+rVV10": 11.5, "HSE06-D3(BJ)": 11.2, "rev-vdW-DF2": 11.6, "RPBE": null, "ωB97M-V on a cluster": 10.6}, "spread_in_decades": 1.0}]}]}, "notes": ["In the search for the lowest product the protons around the graft could move. So its bridging O usually keeps an H, with a neighbouring group having lost one instead, and the graft can gain a further bond to the surface. The equation shows neither.", "HSE06-D3(BJ)'s exact exchange is on VASP's coarser grid (PRECFOCK = Fast). "], "states": {"about": "All of these are r²SCAN+rVV10's, unless a key names another method. An atom's number is its place in the cell, and a bonded neighbour is any atom within about 1.3 times the sum of the covalent radii, which at a saddle can be a mere contact. Energies count from the surface before the step, with any arriving gas far away. An imaginary wavenumber is from DFT's curvature along a direction that the optimiser's model gave, so its size is roughly a lower limit. Stiff vibrations are the harmonic ones above 1300 cm⁻¹, of the atoms around the reacting bonds alone. A slab's gap and edges are those of the whole thin slab at its k-points, surface states and underside included, so they aren't the material's own. Where a molecule has no bound empty level, its LUMO is a state of its box. The dipole is the whole cell's, and is positive where its positive end is on top. Bader's charges are from VASP's smooth valence density, in basins that critic2 found, and in tests lay up to 0.23 e from those of our DFT code (about 6% of Si's, and 10% of H's). ", "in_order": [{"state": "the surface before the step", "is": "a minimum", "lengths_Å": {"O111–H113": 0.97}, "stiff_vibrations_per_cm": [3759], "bonded_neighbours_Å": {"O111": "H113 0.97, Sn110 1.99", "H113": "O111 0.97"}, "bader_charges_e": {"O111": -1.26, "H113": 0.65}, "gap_eV": {"r²SCAN+rVV10": 4.95, "HSE06-D3(BJ)": 6.18}, "band_edges_from_the_vacuum_eV": {"r²SCAN+rVV10": {"highest_filled": -7.86, "lowest_empty": -2.91}, "HSE06-D3(BJ)": {"highest_filled": -8.82, "lowest_empty": -2.64}}, "dipole_e_Å": 0.1}, {"state": "the arriving gas", "is": "a molecule of TiC₄H₁₂O₄", "lengths_Å": {"Ti119–O126": 1.8}, "stiff_vibrations_per_cm": [1463, 1479, 1481, 2975, 3043, 3049], "bonded_neighbours_Å": {"Ti119": "O131 1.80, O136 1.80, O121 1.80, O126 1.80", "O126": "C125 1.40, Ti119 1.80"}, "bader_charges_e": {"Ti119": 2.24, "O126": -1.16}, "homo_lumo_gap_eV": {"r²SCAN+rVV10": 4.83, "HSE06-D3(BJ)": 6.11}}, {"state": "the adsorbed complex", "is": "a minimum off the path, the lowest that was found with the gas whole, which may lie at another site", "energy_eV": -2.1, "lengths_Å": {"Ti119–O126": 1.79, "O121–Sn110": 2.13, "Ti119–O111": 2.09}, "stiff_vibrations_per_cm": [1455, 1470, 1475, 2990, 3065, 3072, 3606], "bonded_neighbours_Å": {"Sn110": "O117 1.96, O98 1.99, O114 2.00, O111 2.04, O121 2.13", "O111": "H113 0.97, Sn110 2.04, Ti119 2.09", "Ti119": "O126 1.79, O136 1.80, O131 1.87, O121 1.99, O111 2.09", "O121": "C120 1.43, Ti119 1.99, Sn110 2.13", "O126": "C125 1.41, Ti119 1.79"}, "bader_charges_e": {"Sn110": 2.56, "O111": -1.31, "Ti119": 2.27, "O121": -1.21, "O126": -1.11, "sum over the atoms from the gas": 0.1}, "gap_eV": {"r²SCAN+rVV10": 4.37, "HSE06-D3(BJ)": 5.66}, "dipole_e_Å": 0.41, "other_bonds_since_the_reactants": "Sn110–O121 formed"}, {"state": "the path's start", "is": "a minimum", "energy_eV": -1.84, "lengths_Å": {"H113–O126": 2.69, "Ti119–O111": 2.27, "O111–H113": 0.97, "Ti119–O126": 1.81}, "other_bonds_since_the_reactants": "Sn110–O121 and O117–Ti119 formed, and Ti119–O121 lengthened by over a fifth"}, {"state": "the saddle", "is": "a saddle", "energy_eV": -1.33, "lengths_Å": {"H113–O126": 1.19, "Ti119–O111": 2.14, "O111–H113": 1.24, "Ti119–O126": 2.02}, "angles_deg": {"O111–H113–O126": 145, "Ti119–O126–H113": 76, "H113–O111–Ti119": 71, "O126–Ti119–O111": 68}, "imaginary_wavenumber_per_cm": 861, "stiff_vibrations_per_cm": [1382, 1464, 1476, 1487, 1733, 2997, 3078, 3103], "bonded_neighbours_Å": {"O111": "H113 1.24, Sn110 2.02, Ti119 2.14", "H113": "O126 1.19, O111 1.24, Ti119 2.09", "Ti119": "O131 1.77, O136 1.79, O126 2.02, O121 2.03, O111 2.14, O117 2.24, H113 2.09", "O126": "H113 1.19, C125 1.43, Ti119 2.02"}, "bader_charges_e": {"O111": -1.27, "H113": 0.64, "Ti119": 2.27, "O126": -1.18}, "gap_eV": {"r²SCAN+rVV10": 4.41, "HSE06-D3(BJ)": 5.7}, "dipole_e_Å": 0.52, "other_bonds_since_the_reactants": "Sn110–O121 and O117–Ti119 formed"}, {"state": "the path's end", "is": "a minimum", "energy_eV": -1.59, "lengths_Å": {"H113–O126": 0.97, "Ti119–O111": 1.93, "O111–H113": 2.51, "Ti119–O126": 2.14}, "stiff_vibrations_per_cm": [1381, 1451, 1479, 1488, 3030, 3120, 3158, 3640], "bonded_neighbours_Å": {"O111": "Ti119 1.93, Sn110 2.00", "H113": "O126 0.97", "Ti119": "O131 1.77, O136 1.81, O111 1.93, O121 2.06, O126 2.14, O117 2.31", "O126": "H113 0.97, C125 1.45, Ti119 2.14"}, "bader_charges_e": {"O111": -1.23, "H113": 0.69, "Ti119": 2.28, "O126": -1.23}, "gap_eV": {"r²SCAN+rVV10": 4.13, "HSE06-D3(BJ)": 5.39}, "dipole_e_Å": 0.41, "other_bonds_since_the_reactants": "Sn110–O121 and O117–Ti119 formed"}, {"state": "the surface after the step", "is": "a minimum", "lengths_Å": {"Ti119–O111": 1.8}, "bonded_neighbours_Å": {"O111": "Ti119 1.80, Sn110 2.06", "Ti119": "O136 1.78, O131 1.78, O111 1.80, O121 1.92"}, "bader_charges_e": {"O111": -1.18, "Ti119": 2.21}, "gap_eV": {"r²SCAN+rVV10": 3.92, "HSE06-D3(BJ)": 5.18}, "band_edges_from_the_vacuum_eV": {"r²SCAN+rVV10": {"highest_filled": -7.02, "lowest_empty": -3.09}, "HSE06-D3(BJ)": {"highest_filled": -7.85, "lowest_empty": -2.67}}, "dipole_e_Å": 0.34, "other_bonds_since_the_reactants": "Sn110–O121 formed"}, {"state": "the leaving gas", "is": "a molecule of CH₄O", "lengths_Å": {"H113–O126": 0.96}, "stiff_vibrations_per_cm": [1367, 1466, 1488, 1501, 2983, 3038, 3108, 3797], "bonded_neighbours_Å": {"H113": "O126 0.96", "O126": "H113 0.96, C125 1.42"}, "bader_charges_e": {"H113": 0.61, "O126": -1.17}, "homo_lumo_gap_eV": {"r²SCAN+rVV10": 6.38, "HSE06-D3(BJ)": 7.05}}]}, "structures": {"about": "Positions in Å of the reacting groups and the atoms that hold them, with the vacuum along +z. The slab is periodic in its plane, so two bonded atoms may be printed a cell apart. The minima and saddles are r²SCAN+rVV10's.", "the path's start": "Sn110 2.77 11.28 15.32; O111 3.28 9.26 15.05; H113 2.55 8.82 14.61; O117 1.62 10.46 16.80; Ti119 3.15 8.97 17.30; C120 4.49 11.76 17.81; O121 4.17 10.83 16.78; H122 5.11 11.25 18.56; H123 5.05 12.60 17.41; H124 3.58 12.12 18.32; C125 2.07 6.38 16.34; O126 1.96 7.64 16.95; H127 2.99 5.87 16.66; H128 2.08 6.46 15.24; H129 1.21 5.76 16.61; C130 6.10 8.14 17.02; O131 4.73 8.14 17.31; H132 6.68 8.05 17.95; H133 6.38 9.08 16.52; H134 6.35 7.31 16.36; C135 1.70 9.60 19.76; O136 2.88 9.37 19.04; H137 1.92 9.61 20.83; H138 0.96 8.81 19.56; H139 1.26 10.56 19.48", "the saddle": "Sn110 2.76 11.19 15.26; O111 3.39 9.29 15.07; H113 2.58 8.38 15.32; O117 1.60 10.37 16.74; Ti119 3.31 8.99 17.19; C120 4.15 11.74 18.05; O121 4.10 10.84 16.94; H122 4.65 11.25 18.88; H123 4.73 12.63 17.77; H124 3.15 12.05 18.36; C125 2.42 6.31 16.03; O126 2.12 7.70 16.18; H127 2.57 5.86 17.01; H128 3.33 6.18 15.43; H129 1.58 5.83 15.52; C130 6.00 7.43 16.95; O131 4.78 8.02 17.32; H132 6.32 6.74 17.74; H133 6.76 8.21 16.83; H134 5.89 6.89 16.01; C135 1.56 9.37 19.62; O136 2.68 8.97 18.87; H137 1.84 9.41 20.68; H138 0.75 8.65 19.50; H139 1.21 10.36 19.30", "the path's end": "Sn110 2.66 11.08 15.24; O111 3.37 9.24 14.93; H113 1.85 7.24 14.84; O117 1.33 10.04 16.42; Ti119 3.13 8.63 16.74; C120 3.57 11.23 18.26; O121 3.77 10.56 17.02; H122 4.00 10.64 19.07; H123 4.08 12.20 18.24; H124 2.51 11.40 18.46; C125 2.44 5.68 15.92; O126 2.03 7.06 15.78; H127 2.59 5.51 16.99; H128 3.37 5.50 15.38; H129 1.64 5.04 15.54; C130 5.93 7.22 16.78; O131 4.63 7.70 16.96; H132 6.21 6.58 17.62; H133 6.64 8.06 16.73; H134 6.00 6.66 15.84; C135 1.12 8.55 19.03; O136 2.32 8.34 18.34; H137 1.33 8.58 20.11; H138 0.42 7.72 18.85; H139 0.64 9.48 18.72"}, "notes_on_the_results": {"doubts": ["By the path's start, Sn110–O121 and O117–Ti119 formed, and Ti119–O121 lengthened by over a fifth too. The equation doesn't show that, and the energies include it.", "Another proposed path, which might be lower, came to nothing in DFT. It reacted in another way first.", "This path's product lies 1.1 eV above the lowest that was found in r²SCAN+rVV10, so the rise to it is this path's alone, and the step's may be far lower.", "The prepared hydroxide is metastable. "]}, "run_times": ["search for the lowest product with the learned potential PET-MAD and D3(BJ), 5 runs (117 to 139 atoms): 303 to 893 s each on 16 vCPUs (AMD EPYC, Intel Xeon).", "first guesses at the step's saddles with the learned potential PET-MAD and D3(BJ), 5 runs (117 to 139 atoms): 368 to 671 s each on 16 vCPUs (AMD EPYC, Intel Xeon).", "relaxations with a learned potential, and not DFT, 6 runs (115 to 139 atoms): 22 to 82 s each on one shared H100.", "checks of the proposed structures with the learned potential PET-MAD and D3(BJ), 6 runs (117 to 139 atoms): 37 to 841 s each on 8 vCPUs (AMD EPYC).", "search for the step's paths with the learned potential PET-MAD and D3(BJ) (139 atoms): 7,231 s on 16 vCPUs (Intel Xeon).", "searches for saddles and their ends with a learned potential, and not DFT, 3 runs (139 atoms): 35 to 260 s each on one shared H100.", "relaxations with the learned potential PET-MAD and D3(BJ), 2 runs (133 atoms): 87 to 227 s each on 16 vCPUs (Intel Xeon).", "single points of a molecule or a capped cluster in HSE06-D3(BJ), ωB97M-V, r²SCAN+rVV10, in a triple-zeta basis, in PySCF, 3 runs (6 to 21 atoms): 31 to 154 s each on 8 vCPUs (AMD EPYC).", "single points of a molecule or a capped cluster in HSE06-D3(BJ), ωB97M-V, r²SCAN+rVV10, in a triple-zeta basis, in PySCF, 4 runs (30 to 36 atoms): 407 to 500 s each on 16 vCPUs (AMD EPYC, Intel Xeon)."]}